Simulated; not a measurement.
{"formula": "LaMg3P3", "space_group": "R-3", "property": "band gap under pressure", "method": {"name": "r²SCAN, from cells of slightly less and more volume with the shape and atoms relaxed, at 0 K", "program": "dft", "known_error": "In our tests of r²SCAN on nine mostly stiff crystals without moments, the gap's dE/d ln V was on average 1.0 eV from the measured one and its dE/dP 7 meV per GPa, though a soft crystal's error per GPa can be many times that."}, "notes": ["The remaining notes are on the crystal's structure and ground state.", "The gap in r²SCAN is typically 20 to 30% too narrow, by our tests."], "caution": "Some of these results are doubtful; see the notes after them.", "values": {"gap_slope_with_pressure_meV_per_GPa": -13.8, "gap_slope_with_log_volume_eV": 0.86, "least_direct_gap_slope_with_log_volume_eV": 0.23, "hydrostatic_bulk_modulus_GPa": 62.4}, "structure": {"cell": {"a": 7.425, "c": 21.057}, "sites": [["La", "6c", 0, 0, 0.167], ["Mg", "18f", 0.008, 0.3148, 0.621], ["P", "18f", 0.0047, 0.3548, 0.413]], "relaxed_in": "r²SCAN", "starting_structure": "a calculated one from the Alexandria database"}, "ground_state": {"method": "r²SCAN", "program": "dft", "energy_above_hull_meV_per_atom": 38, "band_gap_eV": 1.56, "magnetic_order": "none"}, "notes_on_the_results": {"notes": ["With 2% less and more volume (steps of 0.02 in ln V), and the shape and atoms relaxed, the pressure changes by +1.30 and −1.20 GPa, which is a bulk modulus of 62.4 GPa. Each 1% of volume changes a by 0.30% and c by 0.39%.", "The r²SCAN gap changes by −18 meV when squeezed and by +17 meV when stretched, so dE/d ln V is 0.86 eV and dE/dP is −13.8 meV per GPa.", "The least direct gap changes by −5 meV when squeezed and by +4 meV when stretched, so its dE/d ln V is 0.23 eV and its dE/dP is −3.6 meV per GPa.", "A slope of under 1 eV in the volume is within the method's error, so even its sign is unsure.", "The remaining notes are on the crystal's structure and ground state.", "Another structure of this formula, one built by analogy with a form of LaZn₃P₃, in space group P6_3/mmc, lies 19 meV per atom below the crystal."]}, "run_times": {"this_property": ["r²SCAN relaxation in a fixed cell, 5 runs (14 atoms, 5×5×5 k-mesh): from 6 s (2 steps) to 14 s (4 steps) on 16 vCPUs (AMD EPYC), summing to 51 s.", "r²SCAN single point with band energies, 3 runs (14 atoms, 3×3×3 k-mesh, bands at 17 k-points): 9 s each on 4 vCPUs (AMD EPYC), summing to 27 s.", "Together these used 15 vCPU-minutes."]}}